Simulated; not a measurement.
{"formula": "MgGa2SiN4", "space_group": "I-42m", "property": "Seebeck coefficient against doping and temperature", "of": {"carriers": "holes"}, "method": {"name": "Boltzmann equation at a constant relaxation time, on r²SCAN's bands with spin–orbit coupling", "program": "The DFT code and BoltzTraP2 26.3.1"}, "notes": ["BoltzTraP2 interpolated the bands from 212 k-points that symmetry leaves distinct, and misses further points near the edges by about 1 meV.", "Each mass is that of one parabolic band with as many holes and the same conductivity or Seebeck coefficient.", "The values without an axis are for grains of all orientations side by side.", "While one sign of carrier conducts, the coefficient depends on how the relaxation time changes with energy, and not on its length. The second set of values has scattering in proportion to the density of states, which in doped crystals missed measurements by more, nearly always falling short, and sometimes had the wrong sign.", "Doping only moves the Fermi level in the static crystal's bands, which is crude at 10²¹ per cm³. Phonon drag and polarons are left out, and whether the crystal can be so doped or so heated isn't calculated.", "The remaining notes are on the crystal's structure and ground state.", "The gap in r²SCAN is typically 20 to 30% too narrow, by our tests."], "caution": "Some of these results are doubtful; see the notes after them.", "structure": {"cell": {"a": 4.538, "c": 8.505}, "sites": [["Mg", "2a", 0, 0, 0], ["Ga", "4d", 0, 0.5, 0.25], ["Si", "2b", 0, 0, 0.5], ["N", "8i", 0.2211, 0.2211, 0.3793]], "relaxed_in": "r²SCAN", "starting_structure": "a calculated one from the Alexandria database"}, "values": {"net_doping_per_cm3": [1e+18, 1e+19, 1e+20, 1e+21], "seebeck_coefficient_microvolt_per_K": {"300 K": [588, 392, 214, 129], "600 K": [765, 567, 375, 210], "900 K": [839, 641, 444, 255]}, "seebeck_coefficient_with_scattering_by_density_of_states_microvolt_per_K": {"300 K": [503, 306, 123, -2], "600 K": [627, 429, 235, 74], "900 K": [715, 517, 321, 144]}, "seebeck_coefficient_by_axis_microvolt_per_K": {"a": {"300 K": [591, 395, 218, 139], "600 K": [776, 579, 386, 221], "900 K": [850, 652, 455, 265]}, "c": {"300 K": [585, 389, 209, 117], "600 K": [752, 554, 361, 198], "900 K": [825, 627, 430, 242]}}, "conductivity_over_relaxation_time_1e18_per_ohm_m_s": {"300 K": [0.023, 0.23, 2.1, 16], "600 K": [0.016, 0.16, 1.5, 13], "900 K": [0.012, 0.12, 1.2, 11]}, "conductivity_over_relaxation_time_by_axis_1e18_per_ohm_m_s": {"a": {"300 K": [0.017, 0.17, 1.6, 13], "600 K": [0.013, 0.13, 1.2, 11], "900 K": [0.01, 0.1, 1.0, 9.6]}, "c": {"300 K": [0.034, 0.33, 3.1, 22], "600 K": [0.022, 0.22, 2.1, 18], "900 K": [0.015, 0.15, 1.5, 14]}}, "fermi_level_below_the_valence_band_top_eV": {"300 K": [-0.11, -0.05, 0.02, 0.12], "600 K": [-0.3, -0.18, -0.06, 0.07], "900 K": [-0.54, -0.36, -0.18, 0.01]}, "conductivity_mass_in_electron_masses": {"300 K": [1.2, 1.3, 1.3, 1.8], "600 K": [1.8, 1.8, 1.9, 2.1], "900 K": [2.4, 2.4, 2.4, 2.5]}, "seebeck_mass_in_electron_masses": {"300 K": [2.1, 2.1, 2.3, 4.9], "600 K": [4.1, 4.1, 4.3, 5.3], "900 K": [4.8, 4.9, 4.9, 5.1]}, "highest_power_factor_over_relaxation_time_1e10_W_per_m_K2_s": {"300 K": 26, "600 K": 59, "900 K": 72}, "doping_at_that_power_factor_per_cm3": {"300 K": 1e+21, "600 K": 1e+21, "900 K": 1e+21}, "seebeck_coefficient_at_that_power_factor_microvolt_per_K": {"300 K": 129, "600 K": 210, "900 K": 255}, "gap_of_these_bands_eV": 3.32}, "ground_state": {"method": "r²SCAN", "program": "dft", "energy_above_hull_meV_per_atom": 29, "magnetic_order": "none"}, "notes_on_the_results": {"notes": ["The bands have a gap of 3.32 eV, against a gap of 3.32 eV without spin–orbit coupling.", "Within 0.3 eV of their top, the valence bands have maxima at the zone-boundary point k = (0.5, 0.5, 0) (2 valleys), at a point near k = (0.59, 0, 0.01) (4 valleys, 0.12 eV lower) and at Γ (one valley, shared by 2 bands, 0.25 eV lower). Here k is in the reciprocal axes of the conventional cell. Valleys with a barrier of under 15 meV between them count as one.", "The highest power factor is sought among the dopings of 10¹⁷ to 10²¹ per cm³ that give the coefficient the carriers' own sign, and leave the Fermi level within 0.5 eV of the gap. At 300, 600 and 900 K it is still rising at one of those limits."], "on_the_method": {"known_error": "In our only tests with gaps over 1 eV in r²SCAN, on three oxides and TiCoSb, whose gaps reach 2.2 eV, it fell short of all 14 measured coefficients, typically by a third."}}, "run_times": {"this_property": ["r²SCAN+SOC single point with band energies, 2 runs (8 atoms, 5×5×5 k-mesh): 11 s (bands at 50 k-points) and 16 s (bands at 179 k-points) on 16 vCPUs (AMD EPYC).", "r²SCAN+SOC single point with band energies (8 atoms, 5×5×5 k-mesh, bands at 23 k-points): 18 s on 4 vCPUs (AMD EPYC).", "BoltzTraP2, band interpolation and Boltzmann transport (8 atoms, 12 bands, 212 irreducible k-points): 11 s on 4 vCPUs (Intel Xeon).", "BoltzTraP2, band interpolation and search for valleys (8 atoms, 12 bands, 212 irreducible k-points): 4 s on 4 vCPUs (Intel Xeon).", "Together these used 9.4 vCPU-minutes."]}}